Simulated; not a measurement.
{"step": "CH3CH(CH3)OH* → CH3CH(CH3)O* + H*", "face": "Cu(111)", "about": "Part of a network of reactions for the thermal atomic layer deposition of Cu on itself. The slab was cut from the crystal at rev-vdW-DF2's lattice (a = 3.608 Å), and is 6.2 Å thick, with its lowest 50% of atoms held. In rev-vdW-DF2's tests of this slab with Cl, CO and an adatom, a finer k-mesh than the energies' moved an energy of adsorption by up to 0.02 eV (1.4%), a wider cell (where the site was the same) by 0.03 eV (2.2%), and more held layers by 0.04 eV (3.0%), where the percentages are of those energies' mean size.", "method": "Plane-wave PAW DFT in our DFT code. rev-vdW-DF2 made the structures and vibrations, from starts that learned potentials proposed, and r²SCAN+rVV10, optB88-vdW and RPBE are single points on those structures. optB88-vdW is close kin to rev-vdW-DF2, so their agreement shows little, and RPBE has no dispersion, so it binds large fragments too weakly. A star marks what is adsorbed. Each fragment is alone in its cell on a clean face, where a film that grows is crowded and rough. Energies are electronic, with no zero-point energy unless they say so. The slab is Cu64, with its lowest 32 atoms held, in a cell of 0.90 nm² by 25 Å, with a dipole correction. Its k-mesh is 2×2 shifted for structures and 4×4 shifted for energies, which are extrapolated from a Gaussian smearing of 0.2 eV. Each energy had a search for lower electronic states. rev-vdW-DF2's also tested for a magnet, and the other methods have spin only where it found one. Wavenumbers are with the slab held still, so by the reduced mass the stretch of a bond to one of its atoms is too low, by up to about half where that atom is much the lighter. Reactants and products are each at their lowest found, and apart, from runs that aren't among those timed here. Free molecules and solids were relaxed in rev-vdW-DF2 too, in cells and meshes of their own, and each method has one cutoff for them and the slab. Atoms count as bonded within 1.22 times the sum of their covalent radii plus 0.1 Å, and hollows of different stacking aren't told apart.", "search": "The learned potential PET-MAD began 18 scans and 40 guesses with the bonds half made, and refined the lowest, which it also tried at 24 other places. Another learned potential climbed from 32 copies of the lowest tops. DFT tried 4 of the lowest paths, and a lower one may exist. Moves between sites and conformers are taken to be faster than the step. One calculator jumped between all these structures, which is the likely cause of any warning on its trajectory's energy.", "known_errors": ["Against 15 barriers of small molecules on Ru, Rh, Ir and NiAl, derived from measurements (three are those of functionals that match molecular beams, one of them RPBE), the mean absolute error was 0.41 eV (46% of the mean size) in rev-vdW-DF2, 0.50 (55%) in r²SCAN+rVV10, 0.35 (39%) in optB88-vdW and 0.16 (18%) in RPBE. On average rev-vdW-DF2 put the 7 from the gas 0.56 eV (77%) too low, the 5 splittings on the surface 0.29 eV (31%) too low and the 3 recombinations 0.28 eV (22%) too high. In rev-vdW-DF2, 29 differences between them of over 0.2 eV (0.87 on average) were 58% off, and 86% had the right sign. So rev-vdW-DF2 missed our pass mark (0.2 eV and 25%, with differences under 50% off and 85% right in sign). RPBE met it. Trends between faces are barely tested. No measured case had a halogen, a precursor or a large ligand, or was on Mo or a silicide.", "A random 162 steps were searched again on PET-MAD alone, about three times as hard and from another seed. In rev-vdW-DF2 its top was over 0.1 eV lower (about 14% of a typical barrier) in 24, and that much higher in 11. Only 10 of the lower ones were converged saddles that lead to the products, and those were at most 0.5 eV lower.", "As a test of the program alone, VASP made r²SCAN+rVV10 single points on the same structures for 1099 steps of smaller fragments without spin. Its barriers differed from our DFT code's by a mean 0.004 eV (0.6% of their mean size), and by at most 0.03."], "outcome": "The top is a saddle that was converged on DFT's forces, with a negative curvature along its mode. DFT relaxations from its two sides gave the structures before and after it. Those could stop at 0.05 eV/Å, so either may be a shelf and no true minimum.", "top_above_the_reactants_eV": {"rev-vdW-DF2": 1.09, "r²SCAN+rVV10": 1.03, "optB88-vdW": 1.13, "RPBE": 1.33, "range": "0.30 eV, 26% of their mean size (0.10 eV without RPBE)"}, "top_above_the_free_molecule_eV": {"rev-vdW-DF2": 0.55, "r²SCAN+rVV10": 0.3, "optB88-vdW": 0.51, "RPBE": 1.51, "range": "1.21 eV, 169% of their mean size (0.25 eV without RPBE)", "signs": "agree"}, "reaction_energy_eV": {"rev-vdW-DF2": -0.13, "r²SCAN+rVV10": -0.41, "optB88-vdW": -0.12, "RPBE": 0.24, "range": "0.65 eV, 289% of their mean size (0.29 eV without RPBE)", "signs": "differ, but only by RPBE's"}, "rates": {"about": "By transition-state theory, at kT/h over the highest in free energy of the top and the two sides, with no tunnelling, diffusion or count of equivalent paths. Where two fragments meet, a constant is per site, and is to be multiplied by both coverages. The adsorbate's atoms vibrate harmonically on a rigid slab, with imaginary modes and those under 50 cm⁻¹ raised to that, which understates the entropy of what is loosely bound.", "°C": [200, 300, 400], "forward": {"rev-vdW-DF2_zero_point_change_to_the_top_eV": -0.21, "rev-vdW-DF2_prefactor_over_the_top_at_300_°C_per_s": "3.9e+12", "log10_rate_constant_per_s": {"rev-vdW-DF2": [3.1, 4.8, 6.0], "r²SCAN+rVV10": [3.8, 5.4, 6.5], "optB88-vdW": [2.7, 4.5, 5.7], "RPBE": [0.6, 2.7, 4.3], "range": [3.2, 2.7, 2.2], "range_without_RPBE": [1.1, 0.9, 0.8]}}, "backward": {"rev-vdW-DF2_zero_point_change_to_the_top_eV": -0.08, "rev-vdW-DF2_prefactor_over_the_top_at_300_°C_per_s": "4.4e+13", "log10_rate_constant_per_s": {"rev-vdW-DF2": [1.4, 3.6, 5.2], "r²SCAN+rVV10": [-0.9, 1.7, 3.6], "optB88-vdW": [1.1, 3.4, 5.0], "RPBE": [2.9, 4.8, 6.2], "range": [3.8, 3.1, 2.6], "range_without_RPBE": [2.3, 1.9, 1.6]}}, "from_the_gas": {"about": "Of an ideal gas that is trapped at every collision, and then either leaves or takes this step, on 15 sites a nm².", "collisions_per_site_and_s_at_10_Pa": [10000.0, 9500.0, 8700.0], "log10_chance_per_collision": {"rev-vdW-DF2": [-7.9, -7.0, -6.4], "r²SCAN+rVV10": [-5.2, -4.8, -4.5], "optB88-vdW": [-7.4, -6.6, -6.0], "RPBE": [-18.0, -15.4, -13.5], "range": [12.8, 10.6, 9.0], "range_without_RPBE": [2.7, 2.2, 1.9]}}}, "in_rev-vdW-DF2": {"apart": {"CH3CH(CH3)OH*": "no bond to the slab", "CH3CH(CH3)O*": "O to 3 Cu", "H*": "H to 3 Cu"}, "along_the_path": {"before": {"eV_against_the_top_on_the_structures_mesh": -1.08, "parting_O11–H12_Å": 0.98, "bonded": "no bond to the slab"}, "top": {"eV_against_the_top_on_the_structures_mesh": 0.0, "parting_O11–H12_Å": 1.4, "bonded": "O to 1 Cu; H to 2 Cu"}, "after": {"eV_against_the_top_on_the_structures_mesh": -1.14, "parting_O11–H12_Å": 2.81, "bonded": "O to 3 Cu; H to 3 Cu"}}, "at_the_top": {"bonds_to_the_slab_Å": {"O11–Cu(s)": [2.12], "H12–Cu(s)": [1.83, 1.85]}, "own_bonds_Å": {"C1–C5": 1.52, "C5–C7": 1.52, "C5–O11": 1.45}, "bader_charge_e": -0.39, "bader_charges_e": {"C1": 0.02, "C5": 0.46, "C7": 0.02, "O11": -1.0}, "work_function_eV": {"clean": 5.02, "with_it": 4.33}, "d_band_centre_of_the_bonded_atoms_when_clean_eV": -2.44, "largest_move_of_a_slab_atom_Å": 0.14, "wavenumbers_cm-1": "1246i 25 31 48 103 123 215 233 277 373 408 487 598 793 891 902 914 1022 1083 1115 1151 1298 1306 1344 1360 1423 1424 1436 1446 2900 2925 2929 2994 3001 3007 3010", "structure_Å": "C1 0.00 0.00 3.46; H2 -0.04 -1.04 3.10; H3 0.10 -0.01 4.55; H4 0.90 0.48 3.04; C5 -1.25 0.76 3.04; H6 -2.15 0.25 3.44; C7 -1.25 2.21 3.49; H8 -1.20 2.28 4.59; H9 -0.38 2.74 3.07; H10 -2.16 2.73 3.15; O11 -1.37 0.71 1.60; H12 -2.48 0.04 1.07; Cu(s) -0.09 1.44 0.07; Cu(s) -1.36 -0.90 -0.03; Cu(s) -2.76 1.51 -0.03"}}, "notes": ["In RPBE the reactant lies above the free molecule at this structure, so that method's rates here mean little.", "No barrier was sought between the gas and its adsorbed state."], "run_times": ["a search for a fragment's poses with the learned potential PET-MAD (76 atoms): 841 s on 16 vCPUs (Intel Xeon).", "a search for a step's saddles with the learned potential PET-MAD (76 atoms): 787 s on 16 vCPUs (Intel Xeon).", "rev-vdW-DF2 search for a saddle and its ends in our DFT code, with the learned potential PET-MAD choosing the steps, 2 runs (76 atoms): 729 to 1,405 s each on 16 vCPUs (AMD EPYC).", "rev-vdW-DF2 relaxation of a slab in our DFT code (64 atoms): 33 s on 16 vCPUs (AMD EPYC).", "rev-vdW-DF2 single point on a slab in our DFT code, with a search for lower electronic states, 3 runs (64 to 76 atoms): 22 to 514 s each on 16 vCPUs (AMD EPYC).", "r²SCAN+rVV10 single point on a slab in our DFT code, with a search for lower electronic states, 2 runs (64 to 76 atoms): 210 to 718 s each on 16 vCPUs (AMD EPYC, Intel Xeon).", "optB88-vdW single point on a slab in our DFT code, with a search for lower electronic states, 2 runs (64 to 76 atoms): 73 to 81 s each on 16 vCPUs (AMD EPYC, Intel Xeon).", "RPBE single point on a slab in our DFT code, with a search for lower electronic states, 2 runs (64 to 76 atoms): 50 to 104 s each on 16 vCPUs (AMD EPYC, Intel Xeon).", "searches for saddles and their ends with a learned potential, and not DFT (76 atoms): 18 s on one shared H100.", "rev-vdW-DF2 force constants of an adsorbate by finite differences in our DFT code, 2 runs (76 atoms): 595 to 782 s each on 16 vCPUs (AMD EPYC)."]}